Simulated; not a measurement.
{"formula": "Ba8Pt3S", "space_group": "R-3m", "property": "orbital make-up of the electronic states", "method": {"name": "r²SCAN+rVV10, with Löwdin's projections of the states", "program": "our DFT code", "known_error": "In our tests on 61 crystals, our DFT code and VASP agreed within 0.05 eV on a centre and 1 point on a share nine times in ten, but another choice of orbitals often changes a share by 10 to 60% of itself, and typically moves a centre by 0.1 eV, or by 0.3 for an early metal's d and 0.7 for a metal's p."}, "notes": ["Our DFT code projects the states on free atoms' orbitals, made orthogonal by Löwdin's method, and our own script averages over energy, so counts and shares are approximate.", "A shell's centre is the mean energy of the middle 80% of its filled states, over all its element's atoms, and its marks are the means around their 10% and 90% points. Its count includes its share of the bonds, so a formally empty shell has one too.", "Energies are from the Fermi level, and states are counted down to −12 eV, or −17 for Ba 5p and S 3p. A shell may have gaps between its marks, so its centre is a mean and needn't be a level. Weight in a distant band can pull a mark far out, and the centre too.", "Densities of states are of both spins, and are converged to about 5%, except beside narrow peaks and in dips. Those at the Fermi level are averaged over about 0.1 eV, so beside a steep edge they take in its tail.", "The rest of the states lies in shells that aren't named, such as most elements' outer s, or in no orbital, as between the atoms. Most metals' empty p shells aren't projected on, so their neighbours' counts and shares take in part of that weight.", "The empty d shell of Ba is projected on for the shares, and not for the counts.", "The d shell of Ba is wide enough to take in part of the neighbours' states, so its weight at the Fermi level can be too high.", "These states are calculated without spin–orbit coupling, which would split Ba 5p and Pt 5d."], "structure": {"cell": {"a": 9.116, "c": 22.409}, "sites": [["Ba", "6c", 0, 0, 0.2431], ["Ba", "18h", 0.1648, 0.8352, 0.0915], ["Pt", "9d", 0.5, 0, 0.5], ["S", "3b", 0, 0, 0.5]], "relaxed_in": "r²SCAN+rVV10", "starting_structure": "a calculated one from the Alexandria database"}, "values": {"filled_shells": {"Ba 5p": {"electrons_per_atom": 6.0, "centre_eV": -14.28, "lower_mark_eV": -14.6, "upper_mark_eV": -14.0}, "Pt 5d": {"electrons_per_atom": 9.5, "centre_eV": -3.07, "lower_mark_eV": -3.3, "upper_mark_eV": -2.9}, "S 3p": {"electrons_per_atom": 5.5, "centre_eV": -3.72, "lower_mark_eV": -3.9, "upper_mark_eV": -3.3}}, "states_at_the_fermi_level_per_eV_per_atom": 0.62, "mean_states_per_eV_per_atom_in_ranges_from_the_fermi_level": {"−1.5 to 0 eV": 0.44, "−0.3 to 0 eV": 0.57, "0 to 0.3 eV": 0.72, "0 to 1.5 eV": 1.21}, "shares_at_the_fermi_level_percent": {"Ba 5d": 69, "Pt 5d": 2, "S 3p": 1, "the rest": 28}, "states_at_the_fermi_level_per_eV_per_atom_of_its_element": {"Ba 5d": 0.64, "Pt 5d": 0.041, "S 3p": 0.099}}, "ground_state": {"method": "r²SCAN+rVV10", "program": "our DFT code", "energy_above_hull_meV_per_atom": null, "magnetic_order": "ferrimagnetic", "kind_of_order_is_decided_in_this_method": false}, "notes_on_the_results": {"notes": ["Within 1.5 eV of the Fermi level the density of states, per eV and atom and averaged over about 0.1 eV, is highest (1.79) at +0.95 eV. Within 1.5 eV of the Fermi level it is lowest (0.041) at the lower end of that range.", "The remaining notes are on the crystal's structure and ground state.", "The magnetic order is undecided, since the lowest states are too close to rank with confidence. The spin density's absolute value adds up to 1.73 μB per formula unit, and the moments within atomic spheres, without their signs, to 0.12. Before it's relaxed, this state lies 3.3 meV per atom below the one without spin, and 3.3 on a finer k-mesh. DFT often gives a metal weak moments that the real one lacks, so this one's may not be real.", "The energy above the hull has no value, since the competing phases weren't searched for spins that no one atom holds, which could lower them too. The crystal's state without spin lies at least 46 meV per atom above the hull, by our list of measured and predicted phases in the same method, and perhaps much more."]}, "run_times": {"this_property": ["Our DFT code, r²SCAN+rVV10 single point with density of states, 2 runs (12 atoms, 5×5×5 k-mesh, 9×9×9 k-mesh for the density of states, spin-polarised): 6.9 to 7.0 min each on 4 vCPUs (Intel Xeon).", "Of these, the runs added for the analysis of the shells (methods run: r²SCAN+rVV10) used 28 vCPU-minutes.", "Of these, the runs added for the analysis of the Fermi level (methods run: r²SCAN+rVV10) used 28 vCPU-minutes.", "A calculation may also rest on runs that weren't added for it."]}}